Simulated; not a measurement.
{"formula": "Y2ScAgC", "space_group": "P4/mmm", "property": "orbital make-up of the electronic states", "method": {"name": "r²SCAN, with Löwdin's projections of the states", "program": "our DFT code", "known_error": "In our tests on 61 crystals, our DFT code and VASP agreed within 0.05 eV on a centre and 1 point on a share nine times in ten, but another choice of orbitals often changes a share by 10 to 60% of itself, and typically moves a centre by 0.1 eV, or by 0.3 for an early metal's d and 0.7 for a metal's p."}, "notes": ["Our DFT code projects the states on free atoms' orbitals, made orthogonal by Löwdin's method, and our own script averages over energy, so counts and shares are approximate.", "A shell's centre is the mean energy of the middle 80% of its filled states, over all its element's atoms, and its marks are the means around their 10% and 90% points. Its count includes its share of the bonds, so a formally empty shell has one too.", "Energies are from the Fermi level, and states are counted down to −12 eV, or −17 for Y 4d, Sc 3d and C 2p. A shell may have gaps between its marks, so its centre is a mean and needn't be a level. Weight in a distant band can pull a mark far out, and the centre too.", "Densities of states are of both spins, and are converged to about 5%, except beside narrow peaks and in dips. Those at the Fermi level are averaged over about 0.1 eV, so beside a steep edge they take in its tail.", "The rest of the states lies in shells that aren't named, such as most elements' outer s, or in no orbital, as between the atoms. Most metals' empty p shells aren't projected on, so their neighbours' counts and shares take in part of that weight.", "The d shells of Y and Sc are wide enough to take in part of the neighbours' states, so their weight in the filled states and at the Fermi level can be too high."], "caution": "The crystal's structure or ground state is in some doubt; see the notes after the results.", "structure": {"cell": {"a": 4.948, "c": 4.434}, "sites": [["Y", "2e", 0, 0.5, 0.5], ["Sc", "1a", 0, 0, 0], ["Ag", "1c", 0.5, 0.5, 0], ["C", "1b", 0, 0, 0.5]], "relaxed_in": "r²SCAN", "starting_structure": "a calculated one from the Alexandria database"}, "values": {"filled_shells": {"Y 4d": {"electrons_per_atom": 2.0, "centre_eV": -1.81, "lower_mark_eV": null, "upper_mark_eV": -0.2}, "Sc 3d": {"electrons_per_atom": 1.7, "centre_eV": -1.61, "lower_mark_eV": null, "upper_mark_eV": -0.2}, "Ag 4d": {"electrons_per_atom": 9.7, "centre_eV": -4.63, "lower_mark_eV": -4.8, "upper_mark_eV": -4.4}, "C 2p": {"electrons_per_atom": 3.5, "centre_eV": -2.15, "lower_mark_eV": -3.5, "upper_mark_eV": -1.0}}, "states_at_the_fermi_level_per_eV_per_atom": 0.69, "mean_states_per_eV_per_atom_in_ranges_from_the_fermi_level": {"−1.5 to 0 eV": 0.67, "−0.3 to 0 eV": 0.86, "0 to 0.3 eV": 0.74, "0 to 1.5 eV": 0.71}, "shares_at_the_fermi_level_percent": {"Y 4d": 55, "Sc 3d": 18, "C 2p": 2, "Ag 4d": 2, "the rest": 23}, "states_at_the_fermi_level_per_eV_per_atom_of_its_element": {"Y 4d": 0.94, "Sc 3d": 0.63, "Ag 4d": 0.069, "C 2p": 0.085}}, "ground_state": {"method": "r²SCAN", "program": "our DFT code", "energy_above_hull_meV_per_atom": 62, "magnetic_order": "ferromagnetic", "kind_of_order_is_decided_in_this_method": false}, "notes_on_the_results": {"notes": ["Part of Y 4d lies far down, among the s bands, which pull its lower mark down to −5.9 eV, so that isn't given as a value.", "Part of Sc 3d lies far down, among the s bands, which pull its lower mark down to −5.5 eV, so that isn't given as a value.", "Within 1.5 eV of the Fermi level the density of states, per eV and atom and averaged over about 0.1 eV, is highest (1.12) at +1.35 eV. Within 1.5 eV of the Fermi level it is lowest (0.47) at the lower end of that range.", "The remaining notes are on the crystal's structure and ground state.", "The magnetic order is undecided, since no order with opposed spins was tried. DFT often gives a metal weak moments that the real one lacks, so this one's may not be real."]}, "run_times": {"this_property": ["Our DFT code, r²SCAN single point with density of states (5 atoms, 392 k-points, 2,535-point k-mesh for the density of states, spin-polarised): 20 s on 16 vCPUs (AMD EPYC)."]}}